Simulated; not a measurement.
{"formula": "AgInS2", "space_group": "R-3m", "property": "quasiparticle band gap", "method": {"name": "G₀W₀ from r²SCAN with the DFT code's correction for the incomplete basis, without phonons or spin–orbit coupling, but for the values that name the coupling", "program": "The DFT code, with the basis correction from", "known_error": "In our tests on 29 compounds of Ag, G₀W₀ from r²SCAN with the basis correction and the self-energy's diagonal alone missed 16 measured band gaps by 0.2 eV on average (by 7% in the median) and by 0.4 at worst, and was too wide in 4 and too narrow in 12. It lay from 0.27 eV below to 0.70 eV above the 13 measured optical gaps, which excitons can lower, and differed from them by 9% in the median. Spin–orbit coupling was included in those tests."}, "notes": ["For the gap with spin–orbit coupling, each band edge is moved as the coupling moves it in r²SCAN.", "Coordinates of k are in the reciprocal axes of the conventional cell.", "The remaining notes are on the crystal's structure and ground state.", "The measured crystal that matches it was made under high pressure, and may be only metastable at normal pressure.", "A real form can lie above another if it is made at high pressure or temperature. DFT can also misrank two forms, as r²SCAN puts rutile above anatase, and hcp Co above bcc."], "caution": "Some of these results are doubtful; see the notes after them.", "values": {"band_gap_eV": 0.93, "gap_type": "direct, or nearly so", "valence_top_at": "zone-boundary point k = (0, 0.5, 1)", "conduction_bottom_at": "zone-boundary point k = (0, 0.5, 1)", "least_direct_gap_eV": 0.93, "numerical_error_eV": 0.25, "quasiparticle_weight_at_valence_top": 0.76, "quasiparticle_weight_at_conduction_bottom": 0.79, "gap_between_the_same_states_in_r²SCAN_eV": 0.43, "gap_between_the_same_states_with_bare_exchange_eV": null, "band_gap_with_spin_orbit_eV": 0.93, "least_direct_gap_with_spin_orbit_eV": 0.93}, "measured": ["Measured on AgInS2 (tetragonal chalcopyrite-type): band gap 1.87 eV.", "Measured on AgInS2 (chalcopyrite, I-42d): band gap 1.9 eV (direct, at unspecified low temperature, electroreflectance).", "Measured on AgInS2 (phase not stated): band gap 1.9 eV (300 K, thermal gap).", "Measured on InAgS2 (I-42d): band gap 1.87 eV (300 K).", "Measured on AgInS2 (tetragonal chalcopyrite, I-42d): band gap 1.87 eV."], "structure": {"cell": {"a": 3.787, "c": 19.266}, "sites": [["Ag", "3a", 0, 0, 0], ["In", "3b", 0, 0, 0.5], ["S", "6c", 0, 0, 0.2442]], "relaxed_in": "r²SCAN", "starting_structure": "a calculated one from the Materials Project"}, "ground_state": {"method": "r²SCAN", "program": "dft", "energy_above_hull_meV_per_atom": 44, "band_gap_eV": 0.4, "magnetic_order": "none"}, "notes_on_the_results": {"notes": ["Other k-points, in another valley or along a flat band, lie so near an edge in energy that whether the gap is direct is too close to tell. Taken at face value, the valence band is 0.03 eV lower at a point near k = (0.21, 0.21, 0) than at the zone-boundary point k = (0, 0.5, 1).", "In r²SCAN the valence-band top is at a point near k = (0.21, 0.21, 0), where G₀W₀'s band is too near its own top to tell which is higher.", "On 196 k-points, with the screening and the empty bands cut off at 100 eV, G₀W₀'s gap is an unconverged 0.75 eV between the final edge states. Extrapolating the mesh, from 64 and 196 points, changes that by +0.01 eV. The DFT code's own correction for the incomplete basis, taken from two further runs on that finer mesh, one without it and one with it and with the program's own choice of bands and screening cutoff, changes it by +0.18 eV. An edge lies between the mesh's points, where the correction is interpolated. The numerical error is about ±0.25 eV, mostly from the basis. The basis's share of that error isn't measured for this crystal, but is taken as 40% of the correction, and at least 0.25 eV.", "An edge lies at a k-point that only the coarser mesh has, so the gap with bare exchange isn't given.", "The compact d levels of Ag converge very slowly with the basis in GW, so where they form a band edge, the gap rests on the DFT code's correction for that basis, and may be off by a few tenths of an eV.", "Spin–orbit coupling changes r²SCAN's gap by under 0.02 eV.", "As is usual, this G₀W₀ takes only the self-energy's diagonal, and linearises the quasiparticle equation. The weights Z are from the runs without the basis correction.", "The DFT code gives the quasiparticle levels and their correction for the basis, and our own scripts extrapolate them in k-points and interpolate them onto a denser mesh of k-points.", "The remaining notes are on the crystal's structure and ground state.", "The crystal lies 44 meV per atom above another structure of this formula, a measured one (COD 1509402) in space group I-42d."]}, "run_times": {"this_property": ["G₀W₀@r²SCAN quasiparticle energies with their ground state, 2 runs (4 atoms, 203 bands, 100 eV screening cutoff): 10 s (64 k-points) and 31 s (196 k-points) on 4 vCPUs (AMD EPYC).", "r²SCAN single point with band energies, 2 runs (4 atoms, 256 k-points): 5 s (bands at 34 k-points) and 6 s (bands at 3 k-points) on 4 vCPUs (AMD EPYC).", "G₀W₀@r²SCAN quasiparticle energies without the basis correction, with their ground state (4 atoms, 196 k-points, 203 bands, 100 eV screening cutoff): 40 s on 4 vCPUs (Intel Xeon).", "G₀W₀@r²SCAN quasiparticle energies with the basis correction, with their ground state (4 atoms, 196 k-points, 135 bands, 100 eV screening cutoff): 45 s on 4 vCPUs (Intel Xeon).", "r²SCAN+SOC single point with band energies (4 atoms, 196 k-points, with a search for the band edges over many further k-points): 5 s on 16 vCPUs (AMD EPYC).", "Together these used 10 vCPU-minutes."]}}